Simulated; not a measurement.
{"formula": "Te2O5", "space_group": "P2_1", "property": "a calculation that gave no result", "of": {"calculation": "a search for hops corrected by DFT", "settings": {"ion": "O", "by": "interstitial", "directions": 1}}, "method": {"name": "a search for hops corrected by DFT, for the crystal as relaxed in r²SCAN", "program": "UPET 0.3.1, and the DFT code"}, "notes": ["The remaining notes are on the crystal's structure and ground state.", "The gap in r²SCAN is typically 20 to 30% too narrow, by our tests."], "structure": {"cell": {"a": 5.411, "b": 4.73, "c": 8.029, "beta": 103.83}, "sites": [["Te", "2a", 0.1378, 0, 0.3785], ["Te", "2a", 0.2562, 0.3866, 0.0106], ["O", "2a", 0.0336, 0.6477, 0.0966], ["O", "2a", 0.1223, 0.3467, 0.4885], ["O", "2a", 0.1676, 0.5798, 0.7932], ["O", "2a", 0.333, 0.2078, 0.2238], ["O", "2a", 0.4692, 0.1464, 0.9085]], "relaxed_in": "r²SCAN", "starting_structure": "a measured one from the Crystallography Open Database"}, "ground_state": {"method": "r²SCAN", "program": "dft", "energy_above_hull_meV_per_atom": 0, "magnetic_order": "none"}, "notes_on_the_results": {"notes": ["No barrier is given for interstitial O, since DFT didn't settle the saddle in 10 steps from the learned potential's structure. The search ran in the learned potential PET-MAD, in a supercell of 56 atoms that repeats every 9.5 Å, with the crystal's lattice held. The interstitial is made by adding O²⁻, against a uniform background charge. O has covalent bonds here, so a real interstitial may take a lower charge. As the potential relaxes it in this supercell, without DFT, the interstitial can rest in several forms. Form A is at (0.60, 0.26, 0.56), with 1 Te at 1.79 Å. Form B, which is 0.72 eV higher, is at (0.27, 0.21, 0.53), with 1 Te at 1.97 Å and 1 O at 1.44 Å. In r²SCAN, form A is the lowest, and form B is 1.22 eV higher. Energies are counted from the interstitial's lowest form, and the potential's values, in the same supercell, are in brackets. Those, and the lengths of the hops, come from structures that the potential relaxed and DFT didn't. The interstitial's hop calculated in r²SCAN is one from form A to form A, of 2.68 Å, with its saddle at −0.27 eV (1.17). DFT's steps broke off before they had settled the saddle at −0.27 eV, so that energy is only the last step's, and is no result. The potential's own energies, on structures that it relaxed and DFT didn't, give 1.17 eV in this supercell. Taken as they stand, DFT's give a path along b at 0.27 eV above the saddle that has sunk lowest. That figure comes from a run that broke down, so it is no result. The potential's own figures are also in doubt, since the top of a hop that may decide the barrier changes from 2.75 to 0.28 eV between supercells of 56 and 280 atoms. So large a fall of the potential's barrier probably isn't an effect of the cell's size. In 16 of 18 such falls that we tested, the saddle had slid off as it was relaxed again in the larger cell. Within one search, any second potential only recalculates the energies, with no atom moved, and its figures aren't given here."]}, "run_times": {"this_calculation": ["The learned potential PET-MAD, relaxations and nudged elastic bands for an interstitial's hops (57 atoms, at least 4 paths, minima and saddles relaxed again with 281 atoms): 98 min on 16 vCPUs (AMD EPYC).", "The learned potential PET-MAD, finite-difference Hessian to precondition DFT's steps, 3 runs (57 atoms): 38 to 39 s each on 4 vCPUs (AMD EPYC), summing to 1.9 min.", "r²SCAN single point, 16 runs (57 atoms, 1 k-point, charged cell): 11 to 16 s each on 4 vCPUs (AMD EPYC), summing to 3.7 min.", "Together these used 27 vCPU-hours."]}}